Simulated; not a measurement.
{"reaction": "Zn(iBu)Cl → ZnCl + iBu", "what": "Loss of iBu from chloro(isobutyl)zinc as a radical, in the gas", "ligands": {"iBu": "isobutyl"}, "about": "Each species is calculated as one uncharged molecule in vacuum, in its lowest form found, whatever its form in a real solid, liquid or vapour. Molecules are chosen to fill series, and some have never been made.", "series": ["Loss of iBu from M(iBu)Cl as a radical, in the gas", "Loss of X from ZnClX as a radical, in the gas", "Loss of iBu from Zn(iBu)Z as a radical, in the gas"], "method": {"program": "The DFT code, in Gaussian basis sets, with all electrons and scalar relativity (X2C).", "structures": "Shapes, conformers and spins were searched with the learned potential OrbMol-v2. The lowest few of each spin were then relaxed in PBE0-D3(BJ), which also gave the harmonic vibrations. That used x2c-TZVPPall on C and H, and the energies' basis on other atoms.", "energies": "Single points on those structures, each with a search for lower electronic states, in x2c-TZVPPall (quadruple zeta from K on) with added diffuse functions, and with no counterpoise correction. Open shells are unrestricted, and so is a singlet where that lowers it. Each species has the spin that is lowest in ωB97M-V, which is the main method. ωB97M(2) is a double hybrid.", "CCSD(T)": "On restricted Hartree–Fock orbitals, in x2c-TZVPPall, plus MP2's change on going to x2c-QZVPPall with added diffuse functions. Hf to Hg instead have cc-pwCVTZ-PP and cc-pwCVQZ-PP, with core potentials. The valence is correlated, with any shells just under it, and the rest is frozen. It isn't extrapolated to a complete basis.", "thermal_terms": "An ideal gas at 1 bar, of rigid rotors with PBE0-D3(BJ)'s unscaled harmonic vibrations. The entropy of modes under about 100 cm⁻¹ is damped by Grimme's formula. Only one conformer counts, so entropies and free energies of floppy molecules are rough. All the methods share these terms, and the spin–orbit shift.", "charges_and_bond_orders": "Intrinsic charges and spin populations come from the DFT code's own form of intrinsic atomic orbitals, and bond orders are Wiberg–Mayer indices in similar orbitals.", "spin_orbit_coupling": "Only degenerate radicals' first-order lowering is counted, from their PBE0 orbitals, or for a free atom from the DFT code's built-in PBE atom."}, "check_against_measurements": "Bonds like this one missed the check: ωB97M-V puts the first bonds of ZnEt2, CdMe2 and HgMe2 15 to 26% over their measured values, and CCSD(T) is high too. On 36 measured main-group bond enthalpies (nearly all to H, halogens or alkyls, and none of them to Ga or In), ωB97M-V is off by a mean of 10 kJ/mol (3.1%), and passes the marks that were set beforehand.", "check_of_the_search": "Of 139 random reactions that were searched again, with 2.5 times the effort and other random starts, 0 of 263 species and 2 of 32 saddles came out over 4 kJ/mol lower. The largest fall in a barrier was 41 kJ/mol (13%). The reaction enthalpies moved by a mean of 0.1 kJ/mol (0.04%). That leaves out 1 whose repeat hadn't ended.", "products_less_reactants": {"enthalpy_at_298_K_kJ_per_mol": {"ωB97M-V": 300.6, "PBE0-D3(BJ)": 286.8, "r²SCAN-D4": 279.7, "ωB97M(2)": 307.3, "CCSD(T)": 320.3}, "agreement": "The 5 values agree on its sign. They span 41 kJ/mol, or 13% of ωB97M-V's.", "its_parts_kJ_per_mol": {"ωB97M-V electronic energy": 310.8, "spin–orbit shift": 0.0, "PBE0-D3(BJ) zero-point energy": -12.9, "heating to 298 K": 2.8}, "PBE0-D3(BJ)_entropy_at_298_K_J_per_mol_K": 175, "ωB97M-V_Gibbs_energy_at_1_bar_kJ_per_mol": {"298 K": 248, "500 K": 211, "700 K": 174}, "D3(BJ)_dispersion's_part_of_PBE0's_value_kJ_per_mol": 9.4}, "the_broken_bond_in_PBE0-D3(BJ)": {"ligand": "iBu", "distances_Å": {"Zn–C": 1.929}, "bond_order": 0.65, "relaxed_force_constant_N_per_m": 222, "ligand's_intrinsic_charge_e": -0.47, "ligand's_Bader_charge_e": -0.29, "electronic_energy_to_part_the_unrelaxed_fragments_kJ_per_mol": 330, "their_relaxation_afterwards_kJ_per_mol": {"the rest": -1, "the ligand": -32}}, "ceilings_on_the_rate": {"method": "A rough ceiling, as no path was searched: the equilibrium constant, times the rate at which the two products would rejoin if every collision of hard spheres 5 Å across did so, and at most kT/h. A barrier to rejoining, a change of spin or the need to line up makes the real rate lower, perhaps by powers of ten. It's the forward rate alone, in the high-pressure limit, so a small molecule at a reactor's pressure can be far slower, and a surface far faster. The rates aren't checked against measurements, and an error of 10 kJ/mol changes one 8-fold at 300 °C. The methods share their entropies, whose error can be tenfold too, and isn't in the spread.", "200 °C": {"log10_of_the_rate_per_s": {"ωB97M-V": -14.1, "PBE0-D3(BJ)": -12.5, "r²SCAN-D4": -11.7, "ωB97M(2)": -14.8, "CCSD(T)": -16.2}, "spread_across_methods_in_powers_of_ten": 4.5, "in_ωB97M-V": {"set_by": "the products' parting", "ΔH_kJ_per_mol": 301, "log10_of_the_prefactor_of_exp(−ΔH/RT)_per_s": 19.1}}, "300 °C": {"log10_of_the_rate_per_s": {"ωB97M-V": -8.2, "PBE0-D3(BJ)": -7.0, "r²SCAN-D4": -6.3, "ωB97M(2)": -8.8, "CCSD(T)": -10.0}, "spread_across_methods_in_powers_of_ten": 3.7, "in_ωB97M-V": {"set_by": "the products' parting", "ΔH_kJ_per_mol": 300, "log10_of_the_prefactor_of_exp(−ΔH/RT)_per_s": 19.1}}, "400 °C": {"log10_of_the_rate_per_s": {"ωB97M-V": -4.1, "PBE0-D3(BJ)": -3.1, "r²SCAN-D4": -2.5, "ωB97M(2)": -4.6, "CCSD(T)": -5.7}, "spread_across_methods_in_powers_of_ten": 3.1, "in_ωB97M-V": {"set_by": "the products' parting", "ΔH_kJ_per_mol": 300, "log10_of_the_prefactor_of_exp(−ΔH/RT)_per_s": 19.1}}}, "species": [{"species": "Zn(iBu)Cl", "name": "chloro(isobutyl)zinc", "formula": "C4H9ClZn", "spin": "singlet", "starts_relaxed": {"by the learned potential": 32, "by DFT, until clearly higher": 2}, "in_PBE0-D3(BJ)": {"bonds_to_the_centre": [{"ligand": "iBu", "count": 1, "distances_Å": {"Zn–C": 1.929}, "bond_order": 0.65, "relaxed_force_constant_N_per_m": 222, "ligand's_intrinsic_charge_e": -0.47}, {"ligand": "Cl", "count": 1, "distances_Å": {"Zn–Cl": 2.096}, "bond_order": 0.41, "relaxed_force_constant_N_per_m": 237, "ligand's_intrinsic_charge_e": -0.73}], "angles_degrees": {"C–Zn–Cl": [180]}, "centre's_charge_e": {"intrinsic": 1.2, "Bader": 0.91}, "dipole_moment_D": 3.1, "highest_filled_level_eV": -7.95, "orbital_gap_eV": 7.38, "zero_point_energy_kJ_per_mol": 321.4, "entropy_at_298_K_J_per_mol_K": 383, "strongest_harmonic_infrared_bands_[cm⁻¹,km/mol]": [[382, 26], [489, 32], [3021, 48], [3095, 97], [3121, 51]], "atoms_Å": "Zn 0.000 0.000 0.000; C -0.431 -3.262 -0.267; C -1.468 -2.444 0.487; C -1.140 -2.391 1.970; C -1.618 -1.046 -0.105; H 0.566 -2.818 -0.158; H -0.374 -4.284 0.113; H -0.657 -3.310 -1.334; H -2.434 -2.956 0.379; H -1.101 -3.391 2.408; H -1.881 -1.809 2.523; H -0.161 -1.926 2.135; H -1.908 -1.100 -1.159; H -2.407 -0.490 0.410; Cl 1.758 1.135 0.109"}}, {"species": "ZnCl", "name": "zinc monochloride", "formula": "ClZn", "spin": "doublet", "⟨S²⟩_in_ωB97M-V": 0.753, "starts_relaxed": {"by the learned potential": 8, "by DFT, until clearly higher": 1}, "in_PBE0-D3(BJ)": {"bonds_to_the_centre": [{"ligand": "Cl", "count": 1, "distances_Å": {"Zn–Cl": 2.141}, "bond_order": 0.5, "relaxed_force_constant_N_per_m": 191, "ligand's_intrinsic_charge_e": -0.76}], "centre's_charge_e": {"intrinsic": 0.76, "Bader": 0.58}, "centre's_intrinsic_spin_population": 0.76, "dipole_moment_D": 2.68, "highest_filled_level_eV": -6.67, "orbital_gap_eV": 3.07, "zero_point_energy_kJ_per_mol": 2.2, "entropy_at_298_K_J_per_mol_K": 244, "strongest_harmonic_infrared_bands_[cm⁻¹,km/mol]": [[376, 42]], "atoms_Å": "Zn 0.000 0.000 0.000; Cl 0.016 0.738 2.009"}}, {"species": "iBu", "name": "isobutyl radical", "formula": "C4H9", "smiles": "[CH2]C(C)C", "spin": "doublet", "⟨S²⟩_in_ωB97M-V": 0.753}], "run_times": ["search over shapes, conformers and spins, with the learned potential OrbMol-v2, 3 runs (2 to 15 atoms): 15 to 74 s each on 4 vCPUs (AMD EPYC).", "PBE0-D3(BJ) relaxations and vibrations, in the DFT code (15 atoms): 138 s on 8 vCPUs (AMD EPYC).", "single points in four functionals, with PBE0's charges and bond orders, in the DFT code (15 atoms): 93 s on 8 vCPUs (AMD EPYC).", "PBE0-D3(BJ) relaxations and vibrations, in the DFT code, 2 runs (2 to 13 atoms): 14 to 43 s each on 4 vCPUs (AMD EPYC).", "single points in four functionals, with PBE0's charges and bond orders, in the DFT code, 2 runs (2 to 13 atoms): 10 to 35 s each on 4 vCPUs (AMD EPYC).", "CCSD(T) in a triple-zeta basis, and MP2 in a quadruple-zeta one, in the DFT code (15 atoms): 291 s on 16 vCPUs (AMD EPYC).", "CCSD(T) in a triple-zeta basis, and MP2 in a quadruple-zeta one, in the DFT code (2 atoms): 9 s on 4 vCPUs (AMD EPYC).", "CCSD(T) in a triple-zeta basis, and MP2 in a quadruple-zeta one, in the DFT code (13 atoms): 80 s on 8 vCPUs (AMD EPYC).", "PBE0-D3(BJ) single points of the two unrelaxed fragments, in the DFT code (2 atoms): 6 s on 4 vCPUs (AMD EPYC)."]}